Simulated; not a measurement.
{"formula": "Sc2AgGa9", "space_group": "P4/mmm", "property": "optical response and colour of a metal", "method": {"name": "r²SCAN", "program": "dft", "known_error": "In our tests on 21 metals, its reflectance near 633 nm missed the measured one by 4 percentage points in the median, but by 19 to 28 in copper, TiN and AuAl₂, and in an earlier test by 38 in VN."}, "notes": ["The spectrum is that of independent particles, without local fields or spin–orbit coupling. The free electrons' damping isn't calculated, but taken as 0.1 eV. The transitions between bands are smeared by 0.1 eV, and their lifetimes, which would smooth peaks and dips, are left out.", "A reflectance is a flat surface's at normal incidence, and the colour is that of its mirror reflection in daylight. They and ε are means over polarisations. The film is free-standing and has that mean ε, and the sunlight is AM1.5G. The sphere is far smaller than the wavelength, and a value for a range is a mean over photon energy.", "The lowest plasmon is taken as the first energy at which ε₁ rises through zero with an ε₂ under 2, or under 5 if that zero is sharp. The strongest peak of energy loss can lie far higher. Over 8 eV ε₁ often grazes zero, so the plasmon can be many eV wide, and another zero could have counted. Its energy hasn't been tested against measurement."], "structure": {"cell": {"a": 4.088, "c": 12.3}, "sites": [["Sc", "2g", 0, 0, 0.3334], ["Ag", "1a", 0, 0, 0], ["Ga", "1c", 0.5, 0.5, 0], ["Ga", "2e", 0, 0.5, 0.5], ["Ga", "2h", 0.5, 0.5, 0.3403], ["Ga", "4i", 0, 0.5, 0.1625]], "relaxed_in": "r²SCAN", "starting_structure": "a calculated one from the Alexandria database"}, "values": {"unscreened_plasma_energy_of_free_electrons_eV": 5.62, "least_unscreened_plasma_energy_over_polarisations_eV": 5.06, "polarisation_of_plasmon_and_onset": "across c", "lowest_plasmon_eV": 14.27, "interband_onset_eV": null, "reflectance_percent": {"450 nm": 75, "550 nm": 76, "633 nm": 76, "650 nm": 76}, "permittivity_at_633_nm": {"ε1": -26, "ε2": 36}, "interband_ε2": {"0.5 eV": 105, "0.75 eV": 78, "1 eV": 73, "1.25 eV": 61, "1.5 eV": 60, "2 eV": 34, "3 eV": 13, "5 eV": 6.2}, "plasmonic_quality_−ε1/ε2_at_633_nm": 0.71, "colour_CIELAB": {"L*": 90, "a*": 0, "b*": 1, "C*": 1}, "sunlight_absorbed_by_an_opaque_piece_percent": 25, "daylight_through_a_10_nm_film_percent": 11, "width_of_hyperbolic_range_eV": 0.0, "absorption_of_a_small_sphere_in_water_um2_per_um3": {"400 to 700 nm": 8.3, "700 to 1350 nm": 2.3}, "mean_interband_ε2_from_800_to_2500_nm": 73}, "ground_state": {"method": "r²SCAN", "program": "dft", "energy_above_hull_meV_per_atom": 76, "magnetic_order": "none"}, "notes_on_the_results": {"notes": ["The free electrons' plasma energy is 5.62 eV (5.9 across c and 5.1 along c). The plasmon is given for light polarised across c, where the crystal conducts best. With the transitions between bands, the lowest plasmon lies at 14.27 eV, where that polarisation's ε₁ rises through zero and ε₂, with the free electrons' part, is 0.19.", "For light polarised across c, the ε₂ of the transitions between bands is already over 1 at 0.3 eV, the lowest energy that is looked at, so no onset is given. A clear window, in which it stays under 1 just above the plasmon, is looked for only where the plasmon lies under 5 eV.", "At 633 nm, depending on the polarisation, it reflects 73% across c and 82% along c, a contrast of 8 points by the unrounded values.", "The absorption of a small sphere of it in water has no strong, clear peak between 0.5 and 5 eV, but rises to 59 μm² per μm³ by 5 eV. The sphere's plasmon needs ε₁ near −3.5 and a small ε₂."]}, "run_times": {"this_property": ["r²SCAN single point with independent-particle optics (12 atoms, 288 k-points, 152 bands, k·p interpolation between the k-points): 2.1 min on 4 vCPUs (AMD EPYC)."]}}